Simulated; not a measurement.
{"formula": "Rb3GeF7", "space_group": "P4/mbm", "property": "effective masses", "method": {"name": "r²SCAN without spin–orbit coupling or phonons, as the bare bands' conductivity masses, averaged over each edge's carriers at 300 K", "program": "The DFT code and BoltzTraP2 26.3.1", "known_error": "We have no test on bands as narrow as its holes', whose masses depend strongly on the functional, and whose real carriers often hop as small polarons, while in our tests the electrons' masses of 12 semiconductors were 8% off HSE06's."}, "notes": ["A carrier's mass is the harmonic mean over directions.", "The distance to the next band is the least at one k-point, among the states within 0.1 eV of the edge.", "The remaining notes are on the crystal's structure and ground state.", "The gap of a halide in r²SCAN is typically 25 to 35% too narrow, by our tests."], "structure": {"cell": {"a": 8.002, "c": 5.893}, "sites": [["Rb", "2a", 0, 0, 0], ["Rb", "4h", 0.1911, 0.6911, 0.5], ["Ge", "2d", 0, 0.5, 0], ["F", "2b", 0, 0, 0.5], ["F", "4g", 0.159, 0.659, 0], ["F", "8k", 0.3885, 0.8885, 0.2188]], "relaxed_in": "r²SCAN", "starting_structure": "a calculated one from the Materials Project"}, "values": {"electron_mass_mₑ": 0.61, "electron_masses_by_direction_mₑ": {"in the ab plane": 0.6, "along c": 0.61}, "electron_density_of_states_mass_mₑ": 0.6, "effective_density_of_conduction_states_at_300_K_per_cm3": 1.2e+19, "conduction_bottom_at": "Γ", "distance_to_the_next_conduction_band_eV": 1.26, "hole_mass_mₑ": 5.3, "hole_masses_by_direction_mₑ": {"in the ab plane": 4.0, "along c": 14}, "hole_density_of_states_mass_mₑ": 21, "effective_density_of_valence_states_at_300_K_per_cm3": 2.5e+21, "valence_top_at": "Γ", "distance_to_the_next_valence_band_eV": 0.0}, "ground_state": {"method": "r²SCAN", "program": "dft", "energy_above_hull_meV_per_atom": 0, "magnetic_order": "none"}, "notes_on_the_results": {"notes": ["Two bands meet at the valence top, to within 5 meV."]}, "run_times": {"this_property": ["r²SCAN single point with band energies (22 atoms, 24 k-points, bands at 24 k-points): 21 s on 4 vCPUs (Intel Xeon).", "r²SCAN single point with band energies, 4 runs (22 atoms, 24 k-points): from 18 s (bands at 250 k-points) to 35 s (bands at 320 k-points) on 16 vCPUs (Intel Xeon), summing to 1.8 min.", "BoltzTraP2, band interpolation and Boltzmann transport (22 atoms, 7 bands, 418 irreducible k-points): 5 s on 4 vCPUs (Intel Xeon).", "Together these used 31 vCPU-minutes."]}}